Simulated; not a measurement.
{"formula": "Sc3Ir7Si4", "space_group": "C2/m", "property": "Mössbauer parameters", "of": {"nucleus": "193Ir"}, "method": {"name": "r²SCAN", "program": "dft", "known_error": "These runs use's own PAW data, which differ from the ground state's."}, "notes": ["Spin–orbit coupling is left out, which can move the gradients at and beside Ir. In our tests it moved some heavy elements' by next to nothing, and Bi's in Bi₂Se₃ by over half.", "Where the asymmetry is near 1, the signs and Vzz's axis say little.", "The line was fitted to shifts from −2.26 to +0.26 mm/s, so one outside that range may be further off."], "values": {"sites": {"Ir1": {"isomer_shift_mm_per_s": 0.27, "quadrupole_splitting_mm_per_s": 2.59, "Vzz_1e21_V_per_m2": 16.0, "asymmetry": 0.52, "Vzz_axis": "at 66° to its shortest bond (to Si)"}, "Ir2": {"isomer_shift_mm_per_s": 0.16, "quadrupole_splitting_mm_per_s": 2.45, "Vzz_1e21_V_per_m2": 15.5, "asymmetry": 0.43, "Vzz_axis": "at 56° to its shortest bond (to Si)"}, "Ir3": {"isomer_shift_mm_per_s": 0.25, "quadrupole_splitting_mm_per_s": -2.92, "Vzz_1e21_V_per_m2": -18.6, "asymmetry": 0.34, "Vzz_axis": "at 84° to its shortest bond (to Si)"}, "Ir4": {"isomer_shift_mm_per_s": 0.16, "quadrupole_splitting_mm_per_s": 1.92, "Vzz_1e21_V_per_m2": 10.9, "asymmetry": 0.94, "Vzz_axis": "at 33° to its shortest bond (to Si)"}}, "mean_isomer_shift_mm_per_s": 0.2}, "structure": {"cell": {"a": 14.646, "b": 3.925, "c": 8.906, "beta": 123.61}, "sites": [["Sc", "2a", 0, 0, 0], ["Sc", "4i", 0.3303, 0, 0.3357], ["Ir", "2c", 0, 0, 0.5], ["Ir", "4i", 0.1639, 0, 0.4251], ["Ir", "4i", 0.3047, 0, 0.9566], ["Ir", "4i", 0.4943, 0, 0.7238], ["Si", "4i", 0.1127, 0, 0.8339], ["Si", "4i", 0.3311, 0, 0.7235]], "relaxed_in": "r²SCAN", "starting_structure": "a guess, made by putting other elements into another crystal's structure, and relaxing or resizing it with learned potentials"}, "ground_state": {"method": "r²SCAN", "program": "dft", "energy_above_hull_meV_per_atom": 0, "magnetic_order": "none"}, "notes_on_the_results": {"notes": ["The parameters are for atoms at rest. Velocities are for the γ ray of 73 keV. The splitting has the sign of eQVzz, for the ground level's tabulated quadrupole moment Q of +751 mb (Stone, IAEA, INDC(NDS)-0833, 2021). A site's number counts its element's sites in the structure's order.", "By Löwdin's projections in the DFT code, Ir1's d orbitals hold 8.07 electrons, and dxy + dx²−y² − (dxz + dyz)/2 − dz² is −0.07, with z along the axis of Vzz; Ir2's d orbitals hold 8.11 electrons, and dxy + dx²−y² − (dxz + dyz)/2 − dz² is −0.11, with z along the axis of Vzz; Ir3's d orbitals hold 8.15 electrons, and dxy + dx²−y² − (dxz + dyz)/2 − dz² is +0.07, with z along the axis of Vzz. These counts move charge from anions to cations, so they compare only between sites with like neighbours, and to about 0.03 electron. A positive imbalance makes Vzz more positive, but uneven p orbitals, which aren't counted, often outweigh it.", "The isomer shift is against Ir metal, from the density at the nucleus by a straight line that is fitted to the measured shifts of 7 sites. So few sites make the known error itself unsure, and five of them are complex ions, which we calculated in salts of our own choice."]}, "run_times": {"this_property": ["r²SCAN single point with electric field gradients (14 atoms, 960 k-points): 74 s on 16 vCPUs (Intel Xeon).", "r²SCAN single point with electric field gradients on a coarser k-mesh as a check (14 atoms, 432 k-points): 46 s on 4 vCPUs (Intel Xeon).", "r²SCAN single point (14 atoms, 432 k-points): 30 s on 16 vCPUs (AMD EPYC).", "Together these used 31 vCPU-minutes."]}}